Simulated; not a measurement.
{"formula": "ScW2Fe9", "space_group": "R-3m", "property": "Bader charges", "method": {"name": "r²SCAN, with Bader's analysis of the density", "program": "our DFT code", "known_error": "In our tests on over 100 crystals, our DFT code's and VASP's mean charges of an element differed by 0.01 e in the median, and by about 0.3 e at most, in perchlorates, where our DFT code's match a calculation with all the electrons."}, "notes": ["Sites are numbered by element in the order of the structure's list, and are given only where an element's atoms differ by 0.05 e or more.", "A Bader charge is not an oxidation state: in a salt it's usually smaller, and in an alloy it also counts how the atoms share the space.", "Our own script averages the atoms' charges, and gives any maximum of the density on a bond between two like atoms of a non-metal or metalloid to those atoms.", "Electrons between the atoms, as in an electride, count as an atom's unless the density has a maximum there.", "The values leave out spin–orbit coupling.", "The remaining notes are on the crystal's structure and ground state.", "r²SCAN puts the magnetic metals Cr, Fe and Co too low in energy beside many of their compounds, so one that has been made can seem unstable, most of all where that element is among its competing phases.", "r²SCAN can give a metal moments that are too large, or that the real one lacks, and can choose the wrong order."], "structure": {"cell": {"a": 4.81, "c": 23.628}, "sites": [["Sc", "3a", 0, 0, 0], ["W", "6c", 0, 0, 0.1475], ["Fe", "3b", 0, 0, 0.5], ["Fe", "6c", 0, 0, 0.3332], ["Fe", "18h", 0.1654, 0.8346, 0.2479]], "relaxed_in": "r²SCAN", "starting_structure": "a calculated one from the Alexandria database"}, "values": {"mean_charges_e": {"Sc": 1.61, "W": 0.22, "Fe": -0.23}, "charges_of_unlike_sites_e": {"Fe1": -0.15, "Fe2": -0.33, "Fe3": -0.2}, "mean_basin_volumes_Å3": {"Sc": 10.6, "W": 17.1, "Fe": 12.5}}, "ground_state": {"method": "r²SCAN", "program": "our DFT code", "energy_above_hull_meV_per_atom": 130, "magnetic_order": "ferromagnetic"}, "run_times": {"this_property": ["Our DFT code, r²SCAN single point with Bader charges (12 atoms, 500 k-points, spin-polarised): 54 s on 16 vCPUs (Intel Xeon)."]}}